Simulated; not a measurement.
{"formula": "SrPdO3", "space_group": "P6_3mc", "property": "relaxed structure and formation energy", "method": {"name": "r²SCAN", "program": "dft", "known_error": "On oxides and halides in our tests, it missed measured formation enthalpies by 0.07 eV per atom and volumes by 1% on average. Its competing phases and elements may have used any of our builds. Put on one zero, their energies agreed within 0.13 meV per atom in nine of ten, but about one magnetic run in fifty ended in another state."}, "notes": ["A learned potential took the relaxation's first steps, and DFT finished it. No distortion of lower symmetry was looked for, except any that an order of spins or orbitals brings, so the crystal may be unstable against one.", "The hull is built from a list of measured and predicted phases of these elements, in the same method. Most of those were relaxed by a learned potential and then loosely by DFT, which in a few left the potential's cell as it was.", "In our tests the cohesive energies of 22 transition metals missed by 0.4 eV per atom on average, and a compound carries its elements' errors in proportion.", "The formation energy is relative to fcc Sr (ferromagnetic in r²SCAN, unlike the real metal; the moments lower that metal by about 8 meV per Sr atom), fcc Pd (ferromagnetic in r²SCAN, unlike the real metal; the moments lower that metal by about 10 meV per Pd atom) and O₂ molecules.", "In our tests on compounds of Rh, Ir, Pd, Pt or Au with oxygen or a halogen, the gap in r²SCAN was typically 30 to 50% narrower than HSE06's, which may itself be too wide."], "structure": {"cell": {"a": 5.5, "c": 5.32}, "sites": [["Sr", "2b", "1/3", "2/3", 0], ["Pd", "2a", 0, 0, 0.123], ["O", "6c", 0.1576, 0.8424, 0.3698]], "relaxed_in": "r²SCAN", "before_relaxation": {"source": "a calculated one from the Open Quantum Materials Database", "space_group": "P6_3mc", "cell": {"a": 5.459, "c": 5.389}, "sites": [["Sr", "2b", "1/3", "2/3", 0], ["Pd", "2a", 0, 0, 0.1327], ["O", "6c", 0.1606, 0.8394, 0.3792]]}}, "values": {"formation_energy_eV_per_atom": -1.594, "energy_above_hull_meV_per_atom": 33, "cohesive_energy_eV_per_atom": 4.48, "band_gap_eV": 1.88, "gap_is_direct": false, "least_direct_gap_eV": 2.08, "density_g_per_cm3": 5.77, "volume_Å3_per_atom": 13.93, "magnetic_order": "none", "dimensions_of_bonding": 3, "is_polar": true, "nearest_neighbours_Å": {"Pd–O": 1.99, "Sr–O": 2.58}, "neighbours": {"Sr": "9 O (3 at 2.58 and 6 at 2.84 Å)", "Pd": "6 O (3 at 1.99 and 3 at 2.02 Å) [PdO₆ octahedron, angles 80 to 99°]", "O": "2 Pd at 1.99 and 2.02 Å (83° apart) and 3 Sr (1 at 2.58 and 2 at 2.84 Å)"}, "shortest_distances_of_other_pairs_Å": {"Pd–Pd": 2.66, "Sr–Pd": 3.24}, "lowest_mixture_of_other_formulas": [{"formula": "Sr2Pd3O8", "space_group": "C2/m", "share_of_atoms": 0.6, "formation_energy_eV_per_atom": -1.389, "structure_is_from": "Alexandria"}, {"formula": "Sr7Pd4O15", "space_group": "Pc", "share_of_atoms": 0.4, "formation_energy_eV_per_atom": -1.985, "structure_is_by_analogy": true}], "energy_above_that_mixture_meV_per_atom": 33}, "notes_on_the_results": {"notes": ["Through its 9 O, Sr shares faces with 3 Pd, edges with 6 Sr and 3 Pd, and corners with 6 Sr and 3 Pd. Through its 6 O, Pd shares faces with 3 Sr and 2 Pd, edges with 3 Sr, and corners with 3 Sr.", "Another structure of this formula, one from OQMD in space group C222_1, lies 24 meV per atom below the crystal. That structure has a formation energy of −1.618 eV per atom and 13.0 Å³ per atom, and is listed with 20 atoms in its primitive cell. On its own mesh of k-points, that structure's gap is 1.2 eV in r²SCAN.", "No moments survive from a start with parallel spins.", "The band gap is indirect, from M to a point near k = (0.5, 0, 0.41). The least direct gap lies at M. Here k is in the reciprocal axes of the conventional cell."]}, "run_times": {"relaxation_and_ground_state": ["The learned potential PET-MAD, first guess at the structure, which DFT may not use (10 atoms): 16 s on 4 vCPUs (AMD EPYC).", "r²SCAN single point, 2 runs (10 atoms): 10 s (5×5×5 k-mesh, spin-polarised) and 12 s (7×7×7 k-mesh) on 4 vCPUs (AMD EPYC).", "r²SCAN relaxation (10 atoms, 5×5×5 k-mesh, 6 steps): 13 s on 4 vCPUs (AMD EPYC).", "r²SCAN single point with band energies, 2 runs (10 atoms, 5×5×5 k-mesh): 9 s (bands at 14 k-points) and 14 s (bands at 60 k-points) on 4 vCPUs (AMD EPYC).", "Together these used 4.9 vCPU-minutes."]}}